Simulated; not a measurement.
{"formula": "KBiCu2S3", "space_group": "P-1", "property": "elastic stiffness", "method": {"name": "r²SCAN, from the stresses under strains of about 1% with the atoms relaxed, at 0 K", "program": "dft", "known_error": "In our tests of r²SCAN on semiconductors and insulators without moments, the bulk modulus was typically 6% from the measured one (167 crystals), and the shear modulus 4%, mostly too high (57)."}, "notes": ["The constants are the independent ones, in Voigt's notation, with x along a and y in the plane of a and b.", "The first three moduli are a polycrystal's, as Hill's means of Reuss's and Voigt's bounds, and they give the sound speeds and the Debye temperature. The hydrostatic bulk modulus is a single crystal's, in the limit of zero pressure. The minimum conductivity is Cahill's estimate of what vibrations alone would carry in the same solid fully disordered, at high temperature, and isn't the crystal's.", "An elastically stable crystal can still have unstable vibrations.", "The values leave out spin–orbit coupling.", "The remaining notes are on the crystal's structure and ground state.", "r²SCAN puts Cu's and Ag's filled d levels too high, so such a compound's gap is typically 0.6 to 1.1 eV too narrow, and can close.", "With spin–orbit coupling a gap in r²SCAN is usually too narrow, so it needn't be nearer the real one than the gap without."], "caution": "The crystal's structure or ground state is in some doubt; see the notes after the results.", "structure": {"cell": {"a": 6.469, "b": 9.231, "c": 10.506, "alpha": 89.94, "beta": 90.67, "gamma": 90.91}, "sites": [["K", "2i", 0.1971, 0.4237, 0.1351], ["K", "2i", 0.298, 0.5663, 0.6255], ["Bi", "2i", 0.0328, 0.8164, 0.3519], ["Bi", "2i", 0.4678, 0.96, 0.8476], ["Cu", "2i", 0.0081, 0.8704, 0.6731], ["Cu", "2i", 0.0773, 0.8383, 0.0418], ["Cu", "2i", 0.4226, 0.1613, 0.5338], ["Cu", "2i", 0.4769, 0.2786, 0.8649], ["S", "2i", 0.1282, 0.0687, 0.1382], ["S", "2i", 0.1344, 0.3163, 0.8423], ["S", "2i", 0.1569, 0.2967, 0.4477], ["S", "2i", 0.3394, 0.9273, 0.6158], ["S", "2i", 0.3463, 0.714, 0.9484], ["S", "2i", 0.385, 0.6874, 0.3298]], "relaxed_in": "r²SCAN", "starting_structure": "a calculated one from the Materials Project"}, "values": {"bulk_modulus_GPa": 34.0, "shear_modulus_GPa": 15.8, "young_modulus_GPa": 41.0, "poisson_ratio": 0.3, "elastically_stable": true, "elastic_constants_GPa": {"C11": 64.2, "C12": 24.9, "C13": 21.7, "C22": 48.3, "C23": 24.3, "C33": 54.0, "C44": 12.3, "C55": 22.7, "C66": 15.9, "C14": -1.4, "C15": -4.2, "C16": -7.2, "C24": 0.2, "C25": 0.4, "C26": 1.4, "C34": 0.8, "C35": -1.1, "C36": 1.4, "C45": 0.8, "C46": 0.5, "C56": -0.6}, "density_g_per_cm3": 4.99, "hydrostatic_bulk_modulus_GPa": 33.8, "bulk_modulus_bounds_GPa": [33.8, 34.3], "shear_modulus_bounds_GPa": [15.0, 16.6], "universal_anisotropy_index": 0.54, "bulk_over_shear_modulus": 2.16, "young_moduli_along_x_y_z_GPa": [44.2, 32.5, 39.8], "linear_compressibilities_along_x_y_z_per_TPa": [8.05, 11.4, 10.2], "longitudinal_sound_speed_km_per_s": 3.32, "transverse_sound_speed_km_per_s": 1.78, "mean_sound_speed_km_per_s": 1.99, "debye_temperature_K": 210, "minimum_lattice_thermal_conductivity_W_per_m_K": 0.48}, "ground_state": {"method": "r²SCAN", "program": "dft", "energy_above_hull_meV_per_atom": 35, "magnetic_order": "none"}, "notes_on_the_results": {"notes": ["The remaining notes are on the crystal's structure and ground state.", "The ground state's band edges weren't searched for again with spin–orbit coupling, so its gap with that may be too wide."]}, "run_times": {"this_property": ["r²SCAN relaxation in a fixed cell for the elastic constants, 11 runs (28 atoms, 90 k-points): from 89 s to 2.4 min (both of those: 5 steps) on 16 vCPUs, summing to 20 min.", "r²SCAN relaxation in a fixed cell for the elastic constants, 2 runs (28 atoms, 90 k-points): 5 s (3 steps) and 6 s (5 steps) on one H100 GPU.", "r²SCAN single point for the elastic constants (28 atoms, 90 k-points): 3 s on one H100 GPU.", "Together these used 5.3 vCPU-hours and 14 s of an H100."]}}